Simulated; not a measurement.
{"material": "amorphous SiO₂/largely crystalline HfO₂ with an oxide layer of 50% Be and 50% C, at 3.6×10¹⁴ cations/cm²", "family": "thinner and thicker dipole layers between amorphous silica and largely crystalline hafnia", "design": {"dopant": "Be", "codopant": "C", "share": 50, "cations": 4}, "added_cations_1e14_per_cm2": {"Be": 1.81, "C": 1.81}, "method": "Learned potentials made this structure. NEP89 quenched the two films, and PET-MAD relaxed them, and then, with every mass set to 25 u, melted the middle of the stack at 5000 K, held it at 3200 K for 4.5 ps, cooled it to 1400 K in 9 ps and then to 100 K, and relaxed it. r²SCAN at 500 eV (PAW, Γ point, dipole correction) then relaxed it for up to 12 steps, towards 0.12 eV/Å. Atoms tagged 0 stayed where the potentials put them, and those tagged 2 moved as one body. The undoped stacks' and crystalline oxides' values were calculated beforehand in the DFT code, with the same PAW files. A threshold shift is the vacuum step of a blank, which is the same stack with a layer of HfO₂, less this stack's. In trials with C alone, at eight cations a cell, no chain of bonds joined the silica to the hafnia in 12 of 16 cells. The shift of such a cell is that of two separate faces with the oxide between them, and not of a bonded gate stack. About half of the carbon was free CO₂. The blank's layer has as many cations as this one. What HSE06 adds to the blank is taken from a blank with eight. No cell was tested for whether bonds still join the silica to the hafnia.", "check_against_measurements": "At this dose the method failed its check. With La, Al and Y, mean shifts from the blank were 0.165 V off, where predicting no shift gives 0.166, though the three came out in the measured order. From the stack with no layer, which wasn't the check's zero, they were 0.05 V off. The measured values were interpolated or scaled from other doses, and the other elements and quantities are unchecked at this one. No measured shift was compared for Be. No measured shift was compared for C.", "limits": "There is no silicon channel, gate metal or fixed charge, and the layer was put at the interface by hand. The potentials have no explicit long-range electrostatics. PET-MAD's energies favour large dipoles more than r²SCAN's do, so it probably exaggerates differences between layers. The slab's free faces can set its gap. The melt's height is fixed by an assumed volume for each oxide, which the added thickness mostly repeats.", "note": "This is one small glass. Its step scatters from glass to glass by 0.6 to 1.2 V, depending on the layer, so only the mean of many is a prediction. A state's shares are as the DFT code divides it among the atoms, and another division would give other shares.", "zero_of_the_shifts": "The blank only adds HfO₂ to HfO₂, which should shift nothing, yet its vacuum step lies 0.21 ± 0.05 V from that of the stack with no layer, for an unknown cause. So the zero of these shifts is unsure by about that much, and those from the blank were mostly more negative than the measured ones. This layer's mean shift is negative from the blank and positive from the stack with no layer, so the calculation doesn't show which way it moves a threshold.", "threshold_shift_of_all_cells_V": {"mean": -0.078, "standard_error": 0.097, "cells": 120, "mean_from_the_stack_with_no_layer": 0.145}, "r2SCAN": {"vacuum_step_hafnia_less_silica_eV": -1.135, "slab_gap_eV": 3.293, "highest_filled_state_shares": {"Si": 0.0, "O": 0.94, "Hf": 0.03, "C": 0.03, "Be": 0.0}, "lowest_empty_state_shares": {"Si": 0.01, "O": 0.36, "Hf": 0.63, "C": 0.0, "Be": 0.0}, "threshold_shift_V": -0.521, "largest_force_left_eV_per_angstrom": 1.439, "dopants": {"Be": {"effective_coordination_number": 2.88, "oxygen_bond_angstrom": 1.522, "share_of_its_oxygens_on_Si": 0.8, "share_of_its_oxygens_on_Hf": 0.4}, "C": {"effective_coordination_number": 2.77, "oxygen_bond_angstrom": 1.274, "share_of_its_oxygens_on_Si": 0.33, "share_of_its_oxygens_on_Hf": 0.5}}, "Si_O_Si_bridges": 42, "oxygens_on_one_Si": 12, "O_O_bonds": 0}, "structure_from_the_learned_potentials": {"cell_angstrom": [10.5, 10.5, 28.0], "elements": "Si O O Si O O Si O O O O O O O O O O O Si Si O Si O O O O Si Si O O Si O O Si Si O Si O Si Si O O O O Si Si O O O O O O O Si Si O O O Si Si Si O O Si O O O Si O O O Si O O O O Hf O O O O Hf O O O O Hf O O O O O O Hf O Hf O O Hf O O O O Hf Hf Hf Hf Hf O Hf Hf Hf Hf O Hf Hf Hf O Hf O O O O Hf O Hf O O O O O O O O O O Hf O O Hf O Hf O O O O C Be Be C O O O O", "tags": "0010011010001101100100001001101110110010011110000110110111001001011101011112112111121122221212222122122211212111212211221112211122121222112221121111111111", "positions_angstrom": [[9.808, 4.388, 6.155], [6.827, 3.411, 7.949], [10.226, 7.058, 12.07], [0.954, 9.727, 6.603], [6.502, 7.398, 5.607], [4.888, 6.749, 10.099], [2.992, 4.482, 9.294], [2.878, 5.903, 8.511], [8.558, 7.435, 9.962], [0.759, 0.532, 5.617], [5.803, 4.938, 6.159], [9.678, 7.114, 7.611], [5.658, 2.779, 12.596], [3.625, 1.636, 11.671], [9.866, 4.404, 7.77], [3.079, 8.334, 9.455], [9.195, 1.574, 12.044], [4.779, 7.23, 7.444], [6.358, 0.833, 6.591], [6.986, 10.14, 13.054], [8.28, 4.0, 5.761], [10.03, 7.358, 6.047], [0.396, 3.266, 5.662], [7.738, 0.859, 7.489], [6.108, 4.513, 10.339], [0.888, 8.255, 5.921], [6.811, 3.658, 6.353], [10.073, 7.155, 10.413], [2.236, 9.917, 11.35], [4.859, 0.7, 7.307], [0.048, 4.293, 9.194], [5.142, 5.36, 12.647], [0.105, 4.427, 15.976], [3.263, 0.778, 7.741], [5.816, 3.353, 9.236], [3.418, 4.764, 10.846], [3.914, 7.117, 8.787], [10.159, 9.804, 7.625], [5.232, 1.595, 11.582], [6.037, 6.415, 6.802], [4.265, 3.652, 8.768], [0.109, 3.702, 12.58], [5.831, 1.949, 10.092], [1.58, 3.754, 9.133], [4.926, 5.407, 11.026], [0.844, 1.93, 6.468], [7.196, 6.24, 7.961], [6.655, 10.052, 5.61], [10.175, 5.834, 5.481], [1.107, 1.729, 11.042], [0.127, 5.751, 9.899], [2.39, 1.992, 7.031], [0.536, 8.371, 9.998], [2.468, 0.936, 10.822], [7.415, 8.677, 6.004], [6.609, 9.137, 14.254], [9.703, 3.318, 10.145], [3.051, 0.896, 9.323], [9.21, 0.554, 8.136], [8.287, 7.394, 8.379], [10.326, 2.605, 11.459], [6.299, 2.237, 5.746], [8.869, 8.301, 5.36], [2.004, 8.516, 10.645], [10.222, 1.77, 7.667], [6.175, 3.966, 14.739], [5.727, 0.165, 12.14], [5.054, 3.96, 13.517], [7.6, 8.695, 7.646], [9.042, 0.384, 9.701], [2.43, 9.941, 7.271], [6.306, 8.73, 15.802], [0.708, 0.198, 16.943], [1.061, 6.11, 13.528], [6.388, 5.645, 19.064], [6.316, 9.096, 22.629], [6.827, 5.641, 15.654], [5.202, 9.681, 16.491], [2.818, 9.099, 22.631], [5.274, 1.997, 16.302], [3.236, 8.018, 18.372], [9.582, 9.55, 17.036], [3.682, 3.704, 14.319], [4.563, 6.694, 20.627], [8.292, 5.77, 14.365], [9.773, 7.999, 18.379], [4.561, 2.696, 22.203], [9.814, 6.658, 22.588], [1.065, 9.418, 20.818], [2.814, 3.844, 22.64], [5.878, 8.042, 18.618], [6.312, 1.403, 22.574], [7.675, 8.539, 16.737], [2.815, 0.033, 21.098], [1.057, 1.448, 20.618], [6.317, 0.034, 21.101], [4.56, 1.443, 20.617], [1.983, 7.35, 11.903], [9.816, 0.038, 21.104], [9.816, 9.101, 22.636], [10.166, 5.481, 18.938], [4.566, 9.416, 20.812], [8.065, 1.447, 20.622], [4.566, 7.95, 22.208], [9.507, 4.247, 17.554], [8.083, 1.423, 18.553], [1.062, 2.696, 22.208], [9.91, 4.678, 14.18], [6.309, 3.844, 22.631], [1.245, 6.963, 18.532], [7.756, 7.213, 18.569], [7.131, 2.101, 15.638], [8.067, 7.95, 22.208], [1.278, 7.063, 16.567], [6.313, 5.284, 21.107], [2.813, 5.285, 21.113], [4.534, 6.385, 18.49], [8.753, 2.972, 14.481], [1.065, 7.952, 22.213], [9.813, 1.405, 22.578], [9.979, 2.55, 18.463], [2.882, 0.189, 18.944], [10.401, 8.464, 15.543], [9.815, 5.288, 21.114], [8.068, 6.696, 20.626], [1.284, 1.394, 18.331], [7.709, 3.143, 17.31], [6.353, 0.275, 18.957], [8.065, 4.17, 20.821], [8.069, 9.419, 20.815], [2.705, 5.552, 18.964], [2.815, 6.657, 22.584], [9.538, 0.086, 18.947], [2.811, 1.402, 22.569], [1.064, 4.171, 20.826], [6.318, 6.654, 22.578], [4.601, 9.667, 18.363], [8.177, 0.648, 16.651], [4.56, 4.167, 20.816], [8.063, 2.698, 22.208], [9.812, 3.847, 22.64], [3.901, 3.376, 16.301], [7.438, 0.989, 13.905], [1.061, 6.699, 20.63], [2.063, 8.377, 14.928], [8.139, 9.707, 12.059], [1.146, 8.015, 15.611], [8.582, 1.898, 13.408], [8.776, 0.25, 11.151], [0.95, 6.827, 12.543], [8.11, 5.809, 17.158], [5.722, 7.218, 15.692], [4.784, 5.033, 16.939], [2.401, 2.698, 17.367]]}, "structure_after_r2SCAN": {"cell_angstrom": [10.5, 10.5, 28.0], "elements": "Si O O Si O O Si O O O O O O O O O O O Si Si O Si O O O O Si Si O O Si O O Si Si O Si O Si Si O O O O Si Si O O O O O O O Si Si O O O Si Si Si O O Si O O O Si O O O Si O O O O Hf O O O O Hf O O O O Hf O O O O O O Hf O Hf O O Hf O O O O Hf Hf Hf Hf Hf O Hf Hf Hf Hf O Hf Hf Hf O Hf O O O O Hf O Hf O O O O O O O O O O Hf O O Hf O Hf O O O O C Be Be C O O O O", "tags": "0010011010001101100100001001101110110010011110000110110111001001011101011112112111121122221212222122122211212111212211221112211122121222112221121111111111", "positions_angstrom": [[9.808, 4.388, 6.155], [6.827, 3.411, 7.949], [10.365, 7.058, 12.048], [0.954, 9.727, 6.603], [6.502, 7.398, 5.607], [4.889, 6.827, 10.094], [3.019, 4.5, 9.32], [2.878, 5.903, 8.511], [8.593, 7.45, 9.961], [0.759, 0.532, 5.617], [5.803, 4.938, 6.159], [9.678, 7.114, 7.611], [5.775, 2.955, 12.728], [3.761, 1.667, 11.735], [9.866, 4.404, 7.77], [3.079, 8.377, 9.36], [9.412, 1.675, 12.054], [4.779, 7.23, 7.444], [6.358, 0.833, 6.591], [7.245, 10.27, 13.136], [8.28, 4.0, 5.761], [10.03, 7.358, 6.047], [0.396, 3.266, 5.662], [7.738, 0.859, 7.489], [6.143, 4.606, 10.281], [0.888, 8.255, 5.921], [6.811, 3.658, 6.353], [10.124, 7.205, 10.396], [2.308, 9.996, 11.302], [4.859, 0.7, 7.307], [0.079, 4.342, 9.178], [5.33, 5.539, 12.598], [0.61, 4.781, 15.668], [3.263, 0.778, 7.741], [5.831, 3.392, 9.249], [3.493, 4.806, 10.858], [3.914, 7.117, 8.787], [10.159, 9.804, 7.625], [5.367, 1.746, 11.72], [6.037, 6.415, 6.802], [4.265, 3.652, 8.768], [0.313, 3.93, 12.434], [5.911, 2.056, 10.198], [1.605, 3.791, 9.128], [4.989, 5.491, 11.016], [0.844, 1.93, 6.468], [7.196, 6.24, 7.961], [6.655, 10.052, 5.61], [10.175, 5.834, 5.481], [1.273, 1.854, 11.018], [0.17, 5.818, 9.84], [2.39, 1.992, 7.031], [0.545, 8.46, 9.998], [2.61, 1.016, 10.838], [7.415, 8.677, 6.004], [6.965, 9.116, 14.23], [9.756, 3.36, 10.134], [3.158, 0.946, 9.327], [9.21, 0.554, 8.136], [8.287, 7.394, 8.379], [10.495, 2.736, 11.435], [6.299, 2.237, 5.746], [8.869, 8.301, 5.36], [2.045, 8.62, 10.565], [10.222, 1.77, 7.667], [6.482, 4.303, 14.82], [5.948, 0.377, 12.336], [5.341, 4.249, 13.613], [7.6, 8.695, 7.646], [9.076, 0.425, 9.7], [2.43, 9.941, 7.271], [7.003, 9.182, 15.88], [1.494, 0.979, 16.807], [1.313, 6.306, 13.505], [7.156, 6.534, 18.9], [7.121, 10.058, 22.516], [7.317, 5.783, 16.185], [6.043, 10.387, 16.361], [3.623, 10.061, 22.518], [5.732, 2.488, 16.655], [4.053, 8.975, 18.203], [10.36, 10.386, 16.924], [4.001, 4.088, 14.485], [5.367, 7.655, 20.514], [8.516, 5.965, 14.613], [10.55, 8.922, 18.304], [5.366, 3.657, 22.09], [10.619, 7.619, 22.475], [1.869, 10.38, 20.705], [3.619, 4.806, 22.528], [6.705, 9.04, 18.642], [7.117, 2.364, 22.461], [8.473, 9.299, 16.607], [3.62, 0.995, 20.985], [1.862, 2.41, 20.505], [7.121, 0.996, 20.988], [5.365, 2.405, 20.504], [2.109, 7.438, 11.773], [10.62, 0.999, 20.991], [10.621, 10.063, 22.523], [11.107, 6.367, 18.767], [5.37, 10.378, 20.699], [8.87, 2.408, 20.509], [5.371, 8.911, 22.095], [10.35, 5.155, 17.409], [8.86, 2.366, 18.453], [1.867, 3.657, 22.095], [10.089, 4.926, 14.039], [7.114, 4.806, 22.518], [2.063, 7.88, 18.424], [8.531, 8.116, 18.452], [7.481, 2.475, 15.623], [8.872, 8.912, 22.095], [1.967, 7.801, 16.45], [7.118, 6.246, 20.994], [3.618, 6.247, 21.0], [5.339, 7.345, 18.317], [8.964, 3.223, 14.291], [1.87, 8.914, 22.1], [10.617, 2.367, 22.466], [10.601, 3.489, 18.422], [3.644, 1.131, 18.828], [11.09, 9.227, 15.437], [10.619, 6.249, 21.001], [8.873, 7.658, 20.513], [1.909, 2.148, 18.306], [8.278, 4.029, 16.988], [7.149, 1.23, 18.864], [8.87, 5.132, 20.708], [8.873, 10.38, 20.702], [3.529, 6.522, 18.858], [3.62, 7.618, 22.471], [10.394, 1.053, 18.841], [3.615, 2.364, 22.456], [1.868, 5.133, 20.713], [7.122, 7.616, 22.466], [5.422, 10.658, 18.232], [8.9, 1.439, 16.648], [5.365, 5.129, 20.703], [8.868, 3.66, 22.095], [10.617, 4.808, 22.527], [4.428, 3.952, 16.431], [7.742, 1.086, 14.055], [1.865, 7.66, 20.517], [2.584, 8.76, 14.518], [8.33, 9.844, 12.068], [1.766, 8.622, 15.389], [8.828, 1.995, 13.413], [8.943, 0.379, 11.164], [1.129, 6.931, 12.478], [8.96, 6.614, 17.158], [6.478, 7.685, 16.396], [5.44, 5.539, 17.031], [2.794, 3.683, 17.465]]}, "run_times": ["melt and quench of 2 cells with the learned potential PET-MAD, 64 runs (154 atoms): 2,190 to 4,213 s each on 4 vCPUs (AMD EPYC, Intel Xeon).", "r²SCAN relaxation, 121 runs (154 atoms): 111 to 4,008 s each on 16 vCPUs (AMD EPYC, Intel Xeon).", "HSE06 single point, 4 runs (154 atoms): 328 to 388 s each on 16 vCPUs (AMD EPYC)."]}